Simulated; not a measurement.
{"material": "amorphous SiO₂/largely crystalline HfO₂ with an oxide layer of 50% Mo and 50% Yb", "family": "dipole layers between amorphous silica and largely crystalline hafnia", "design": {"dopant": "Yb", "codopant": "Mo", "share": 50}, "added_cations_1e14_per_cm2": {"Mo": 3.63, "Yb": 3.63}, "method": "Learned potentials made this structure. NEP89 quenched the two films, and PET-MAD relaxed them, and then, with every mass set to 25 u, melted the middle of the stack at 5000 K, held it at 3200 K for 4.5 ps, cooled it to 1400 K in 9 ps and then to 100 K, and relaxed it. r²SCAN in VASP at 420 eV (PAW, Γ point, dipole correction) then relaxed it for up to 12 steps, towards 0.12 eV/Å. Atoms tagged 0 stayed where the potentials put them, and those tagged 2 moved as one body. A threshold shift is the vacuum step of a blank, which is the same stack with a layer of HfO₂, less this stack's. The learned potential is poor for open 4f shells, so it melted Lu in place of Yb, and only the DFT relaxation tells the two apart. There Yb is trivalent, with its 4f electrons held in the core, so their levels are left out of the gap. Our DFT code has no PAW file of Eu, Gd or Yb with 4f in the core, so VASP calculated these cells. The undoped ones are our DFT code's.", "check_against_measurements": "This method missed its check: for six elements, differences between mean shifts were 0.32 V off, where 0.25 was allowed and predicting no change gives 0.44. That supports a large change's direction, and not its size. The other quantities are unchecked. No measured shift was compared for Mo. No measured shift was compared for Yb.", "limits": "There is no silicon channel, gate metal or fixed charge, and the layer was put at the interface by hand. The potentials have no explicit long-range electrostatics. PET-MAD's energies favour large dipoles more than r²SCAN's do, so it probably exaggerates differences between layers. The slab's free faces can set its gap. The melt's height is fixed by an assumed volume for each oxide, which the added thickness mostly repeats.", "note": "This is one small glass. Its step scatters from glass to glass by 0.6 to 1.2 V, depending on the layer, so only the mean of many is a prediction. A state's shares are of its weight inside VASP's PAW spheres, and another division would give other shares.", "zero_of_the_shifts": "The blank only adds HfO₂ to HfO₂, which should shift nothing, yet its vacuum step lies 0.26 ± 0.05 V from that of the stack with no layer, for an unknown cause. So the zero of these shifts is unsure by about that much, and those from the blank were mostly more negative than the measured ones. This layer's mean shift is negative from the blank and positive from the stack with no layer, so the calculation doesn't show which way it moves a threshold.", "threshold_shift_of_all_cells_V": {"mean": -0.118, "standard_error": 0.078, "cells": 128, "mean_from_the_stack_with_no_layer": 0.147}, "r2SCAN": {"vacuum_step_hafnia_less_silica_eV": -0.913, "slab_gap_eV": 2.168, "highest_filled_state_shares": {"Si": 0.0, "O": 0.92, "Hf": 0.08, "Yb": 0.0, "Mo": 0.0}, "lowest_empty_state_shares": {"Si": 0.01, "O": 0.26, "Hf": 0.0, "Yb": 0.02, "Mo": 0.7}, "threshold_shift_V": -0.48, "largest_force_left_eV_per_angstrom": 0.108, "dopants": {"Mo": {"effective_coordination_number": 3.96, "oxygen_bond_angstrom": 1.787, "share_of_its_oxygens_on_Si": 0.18, "share_of_its_oxygens_on_Hf": 0.35}, "Yb": {"effective_coordination_number": 5.66, "oxygen_bond_angstrom": 2.187, "share_of_its_oxygens_on_Si": 0.32, "share_of_its_oxygens_on_Hf": 0.55}}, "Si_O_Si_bridges": 43, "oxygens_on_one_Si": 10, "O_O_bonds": 0}, "structure_from_the_learned_potentials": {"cell_angstrom": [10.5, 10.5, 30.0], "elements": "Si O O O O O O O O O Si Si O Si O O O O O Si O O Si Si Si O O Si O O O O O Si Si Si Si O O O Si O Si O O Si O Si O O O O O O O Si Si O O Si O Si Si O O Si O O O O O Si Hf Hf O Hf Hf O O O Hf O Hf O O O O O O O O O O O Hf Hf O O O O O O O O O O O Hf O O O Hf O Hf Hf O Hf O O Hf O Hf Hf O O Hf O O Hf O O Hf Hf O Hf O O O Hf O Hf O O Hf Yb Mo O Yb O O O O O O O O O O Mo Mo O Yb O Yb O Mo O O O O", "tags": "01001000000011111010000110011010001111010101011010101011001001100001111011121212221222222221112211222112122112121211121212221112211121211112122111111111111111111111111111", "positions_angstrom": [[1.001, 0.464, 6.265], [0.81, 9.156, 9.939], [0.733, 9.462, 5.638], [10.414, 1.648, 5.923], [3.517, 8.297, 18.878], [9.079, 9.995, 8.602], [3.467, 5.588, 7.477], [7.79, 6.24, 5.277], [2.524, 7.428, 5.652], [0.857, 7.606, 7.59], [3.625, 1.691, 6.728], [9.263, 5.832, 5.859], [3.277, 2.988, 12.005], [3.029, 7.271, 17.726], [0.254, 1.735, 12.755], [8.24, 3.711, 12.237], [5.284, 8.123, 12.178], [1.061, 4.887, 7.826], [10.117, 9.682, 12.192], [0.24, 6.236, 8.219], [2.949, 3.075, 7.215], [9.174, 3.035, 7.956], [0.988, 7.881, 5.987], [8.053, 5.115, 11.46], [2.781, 4.35, 11.248], [4.939, 6.402, 5.328], [7.831, 2.153, 5.899], [9.867, 0.767, 11.885], [0.222, 6.322, 9.793], [4.55, 7.909, 7.409], [4.649, 1.595, 10.249], [6.599, 3.22, 7.956], [0.977, 0.293, 7.871], [2.572, 4.368, 8.089], [7.538, 2.358, 11.706], [0.069, 10.376, 9.158], [0.355, 6.128, 11.374], [7.249, 9.05, 10.457], [10.41, 6.859, 5.267], [2.261, 9.722, 12.143], [3.802, 6.824, 6.444], [7.681, 2.289, 10.096], [9.294, 2.764, 6.333], [7.994, 4.783, 9.837], [5.089, 1.95, 6.061], [5.729, 8.459, 10.672], [2.878, 4.166, 9.663], [7.906, 3.385, 8.934], [2.251, 10.273, 14.816], [3.947, 0.714, 7.962], [4.164, 0.829, 12.887], [9.305, 6.053, 7.484], [10.302, 1.013, 10.296], [6.349, 5.993, 7.439], [1.316, 4.841, 11.699], [4.574, 1.92, 11.817], [7.565, 9.588, 8.932], [6.233, 4.165, 5.502], [1.046, 7.434, 11.991], [6.339, 5.727, 5.832], [6.504, 0.295, 8.707], [4.947, 0.408, 9.187], [0.965, 9.01, 11.565], [2.498, 0.951, 5.817], [7.126, 8.416, 7.914], [6.422, 2.822, 6.369], [9.533, 4.225, 5.607], [9.346, 5.973, 11.893], [5.633, 7.138, 9.721], [5.328, 4.888, 14.213], [4.677, 9.536, 10.024], [5.906, 7.376, 8.144], [1.636, 2.675, 20.75], [8.765, 2.856, 20.562], [1.284, 9.254, 18.703], [8.851, 6.969, 24.304], [5.326, 7.835, 20.594], [1.847, 8.224, 22.72], [0.23, 9.449, 21.024], [1.851, 0.249, 22.915], [3.6, 9.636, 23.204], [5.35, 8.224, 22.722], [1.507, 2.947, 16.969], [0.103, 5.82, 24.728], [3.6, 3.013, 24.675], [8.85, 5.497, 22.918], [0.1, 8.259, 24.677], [5.348, 2.973, 22.719], [7.096, 3.012, 24.674], [7.1, 8.262, 24.68], [3.601, 0.573, 24.728], [5.131, 1.308, 19.498], [3.855, 6.432, 20.544], [9.146, 6.031, 15.758], [3.6, 4.384, 23.204], [0.1, 9.634, 23.206], [2.487, 8.0, 16.43], [1.908, 6.468, 18.684], [0.101, 3.011, 24.673], [7.099, 0.572, 24.733], [1.851, 2.974, 22.719], [7.246, 9.444, 21.149], [7.169, 4.138, 21.101], [3.601, 5.822, 24.731], [5.631, 9.31, 19.235], [8.849, 8.224, 22.722], [5.352, 0.248, 22.914], [10.463, 0.244, 19.342], [7.435, 8.149, 16.44], [5.349, 5.498, 22.915], [10.212, 8.848, 16.211], [7.1, 9.635, 23.208], [3.63, 0.164, 17.223], [1.852, 6.969, 24.302], [5.578, 2.99, 20.594], [5.316, 9.978, 15.021], [7.138, 0.194, 19.49], [8.849, 0.248, 22.919], [5.316, 4.113, 18.933], [5.351, 1.72, 24.302], [1.907, 2.79, 15.135], [8.85, 1.72, 24.304], [5.35, 6.97, 24.304], [7.098, 5.823, 24.728], [2.224, 1.064, 19.788], [3.776, 10.362, 19.298], [7.143, 1.644, 20.907], [0.101, 0.572, 24.729], [1.851, 1.721, 24.302], [0.084, 6.954, 20.638], [8.83, 9.431, 19.122], [1.767, 8.094, 20.412], [7.099, 4.385, 23.203], [10.431, 1.607, 20.86], [0.101, 4.385, 23.203], [4.152, 6.132, 17.494], [3.585, 3.688, 20.958], [4.143, 7.13, 14.061], [1.506, 9.76, 16.557], [1.853, 5.499, 22.912], [8.745, 8.001, 20.57], [3.596, 8.263, 24.674], [8.849, 2.974, 22.72], [3.495, 4.891, 19.193], [3.791, 9.288, 13.507], [5.073, 6.096, 12.997], [8.649, 2.819, 16.137], [5.075, 4.366, 16.532], [6.723, 5.876, 12.052], [0.172, 4.473, 17.059], [0.803, 1.043, 17.444], [7.074, 6.958, 20.405], [5.225, 2.254, 15.8], [9.194, 6.913, 18.361], [3.51, 9.331, 21.083], [10.493, 4.129, 21.061], [8.781, 1.436, 19.008], [3.873, 5.474, 11.767], [8.997, 7.566, 16.686], [5.235, 0.589, 16.35], [1.651, 3.843, 19.149], [2.081, 1.516, 13.56], [7.094, 4.949, 16.801], [0.09, 5.359, 19.237], [8.801, 4.072, 18.78], [8.739, 4.296, 16.924], [6.006, 2.539, 12.2], [3.296, 3.654, 17.371], [8.283, 1.033, 12.209], [6.656, 0.395, 17.336]]}, "structure_after_r2SCAN": {"cell_angstrom": [10.5, 10.5, 30.0], "elements": "Si O O O O O O O O O Si Si O Si O O O O O Si O O Si Si Si O O Si O O O O O Si Si Si Si O O O Si O Si O O Si O Si O O O O O O O Si Si O O Si O Si Si O O Si O O O O O Si Hf Hf O Hf Hf O O O Hf O Hf O O O O O O O O O O O Hf Hf O O O O O O O O O O O Hf O O O Hf O Hf Hf O Hf O O Hf O Hf Hf O O Hf O O Hf O O Hf Hf O Hf O O O Hf O Hf O O Hf Yb Mo O Yb O O O O O O O O O O Mo Mo O Yb O Yb O Mo O O O O", "tags": "01001000000011111010000110011010001111010101011010101011001001100001111011121212221222222221112211222112122112121211121212221112211121211112122111111111111111111111111111", "positions_angstrom": [[1.001, 0.464, 6.265], [0.878, 9.213, 9.975], [0.733, 9.462, 5.638], [10.414, 1.648, 5.923], [4.125, 8.227, 18.885], [9.079, 9.995, 8.602], [3.467, 5.588, 7.477], [7.79, 6.24, 5.277], [2.524, 7.428, 5.652], [0.857, 7.606, 7.59], [3.625, 1.691, 6.728], [9.263, 5.832, 5.859], [3.277, 2.933, 11.98], [3.62, 7.209, 17.733], [0.325, 1.734, 12.773], [8.286, 3.729, 12.221], [5.36, 8.1, 12.187], [1.061, 4.887, 7.826], [10.165, 9.7, 12.208], [0.24, 6.236, 8.219], [2.949, 3.075, 7.215], [9.174, 3.035, 7.956], [0.988, 7.881, 5.987], [8.105, 5.132, 11.438], [2.818, 4.328, 11.254], [4.939, 6.402, 5.328], [7.831, 2.153, 5.899], [9.905, 0.787, 11.911], [0.246, 6.332, 9.792], [4.55, 7.909, 7.409], [4.682, 1.604, 10.237], [6.599, 3.22, 7.956], [0.977, 0.293, 7.871], [2.572, 4.368, 8.089], [7.569, 2.378, 11.711], [0.075, 10.383, 9.171], [0.402, 6.141, 11.374], [7.267, 9.049, 10.456], [10.41, 6.859, 5.267], [2.317, 9.717, 12.256], [3.802, 6.824, 6.444], [7.688, 2.294, 10.1], [9.294, 2.764, 6.333], [8.032, 4.786, 9.818], [5.089, 1.95, 6.061], [5.754, 8.453, 10.673], [2.904, 4.175, 9.66], [7.906, 3.385, 8.934], [2.567, 10.284, 14.897], [3.947, 0.714, 7.962], [4.26, 0.808, 12.866], [9.305, 6.053, 7.484], [10.29, 1.022, 10.304], [6.349, 5.993, 7.439], [1.367, 4.858, 11.7], [4.616, 1.925, 11.806], [7.565, 9.588, 8.932], [6.233, 4.165, 5.502], [1.094, 7.45, 11.982], [6.339, 5.727, 5.832], [6.504, 0.295, 8.707], [4.949, 0.406, 9.187], [1.031, 9.035, 11.606], [2.498, 0.951, 5.817], [7.126, 8.416, 7.914], [6.422, 2.822, 6.369], [9.533, 4.225, 5.607], [9.395, 5.984, 11.894], [5.63, 7.14, 9.719], [5.586, 4.968, 14.229], [4.694, 9.538, 10.045], [5.906, 7.376, 8.144], [2.261, 2.587, 20.754], [9.371, 2.749, 20.583], [1.888, 9.181, 18.755], [9.476, 6.845, 24.304], [5.921, 7.733, 20.608], [2.472, 8.1, 22.72], [0.829, 9.357, 21.05], [2.476, 0.125, 22.914], [4.225, 9.512, 23.204], [5.975, 8.1, 22.722], [2.034, 2.906, 16.984], [0.728, 5.696, 24.728], [4.225, 2.889, 24.675], [9.475, 5.373, 22.918], [0.725, 8.135, 24.676], [5.973, 2.849, 22.718], [7.721, 2.888, 24.674], [7.724, 8.138, 24.679], [4.226, 0.448, 24.728], [5.749, 1.206, 19.524], [4.48, 6.322, 20.518], [9.683, 6.052, 15.874], [4.225, 4.26, 23.203], [0.725, 9.51, 23.206], [3.053, 7.994, 16.472], [2.513, 6.393, 18.695], [0.726, 2.887, 24.673], [7.724, 0.448, 24.733], [2.476, 2.85, 22.718], [7.906, 9.378, 21.149], [7.776, 4.028, 21.102], [4.226, 5.698, 24.731], [6.242, 9.214, 19.277], [9.474, 8.1, 22.722], [5.977, 0.124, 22.914], [11.055, 0.16, 19.396], [7.923, 8.093, 16.647], [5.974, 5.374, 22.915], [10.708, 8.831, 16.358], [7.725, 9.51, 23.208], [4.19, 0.134, 17.252], [2.477, 6.845, 24.302], [6.184, 2.899, 20.59], [5.662, 9.919, 14.933], [7.732, 0.102, 19.493], [9.474, 0.124, 22.919], [5.873, 3.977, 18.901], [5.976, 1.595, 24.302], [2.222, 2.733, 15.124], [9.475, 1.596, 24.303], [5.974, 6.845, 24.304], [7.723, 5.699, 24.728], [2.875, 0.959, 19.872], [4.398, 10.268, 19.318], [7.745, 1.556, 20.897], [0.726, 0.448, 24.729], [2.476, 1.597, 24.302], [0.714, 6.879, 20.665], [9.438, 9.33, 19.107], [2.368, 8.013, 20.441], [7.724, 4.261, 23.203], [11.053, 1.53, 20.867], [0.726, 4.261, 23.203], [4.733, 6.062, 17.477], [4.194, 3.611, 20.959], [4.144, 7.099, 14.005], [1.998, 9.702, 16.666], [2.478, 5.375, 22.912], [9.355, 7.912, 20.578], [4.221, 8.139, 24.674], [9.474, 2.849, 22.72], [4.091, 4.794, 19.178], [3.97, 9.289, 13.571], [5.158, 6.105, 12.982], [9.405, 2.728, 16.204], [5.627, 4.3, 16.482], [6.783, 5.918, 11.98], [0.781, 4.496, 17.095], [1.384, 0.998, 17.549], [7.678, 6.887, 20.457], [5.761, 2.191, 15.758], [9.741, 6.805, 18.499], [4.139, 9.218, 21.098], [11.117, 4.031, 21.077], [9.38, 1.334, 19.043], [3.963, 5.379, 11.8], [9.506, 7.54, 16.854], [5.741, 0.515, 16.297], [2.261, 3.743, 19.144], [2.173, 1.43, 13.557], [7.672, 4.763, 16.778], [0.698, 5.278, 19.278], [9.423, 3.975, 18.813], [9.359, 4.228, 16.964], [6.031, 2.587, 12.184], [3.832, 3.604, 17.288], [8.318, 1.059, 12.228], [7.161, 0.288, 17.286]]}, "run_times": ["melt and quench of 2 cells with the learned potential PET-MAD, 64 runs (170 atoms): 2,215 to 4,688 s each on 4 vCPUs (AMD EPYC, Intel Xeon).", "r²SCAN relaxation in VASP, 128 runs (170 atoms): 1,305 to 7,396 s each on 16 vCPUs (AMD EPYC, Intel Xeon).", "HSE06 single point in VASP, 4 runs (170 atoms): 1,923 to 3,424 s each on 16 vCPUs (AMD EPYC, Intel Xeon)."]}